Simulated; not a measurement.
{"formula": "LaNi9Si3", "space_group": "C2/m", "property": "orbital make-up of the electronic states", "method": {"name": "r²SCAN, with Löwdin's projections of the states", "program": "our DFT code", "known_error": "In our tests on 61 crystals, our DFT code and VASP agreed within 0.05 eV on a centre and 1 point on a share nine times in ten, but another choice of orbitals often changes a share by 10 to 60% of itself, and typically moves a centre by 0.1 eV, or by 0.3 for an early metal's d and 0.7 for a metal's p."}, "notes": ["Our DFT code projects the states on free atoms' orbitals, made orthogonal by Löwdin's method, and our own script averages over energy, so counts and shares are approximate.", "A shell's centre is the mean energy of the middle 80% of its filled states, over all its element's atoms, and its marks are the means around their 10% and 90% points. Its count includes its share of the bonds, so a formally empty shell has one too.", "Energies are from the Fermi level, and states are counted down to −12 eV, or −17 for La 5d and Si 3p. A shell may have gaps between its marks, so its centre is a mean and needn't be a level. Weight in a distant band can pull a mark far out, and the centre too.", "Densities of states are of both spins, and are converged to about 5%, except beside narrow peaks and in dips. Those at the Fermi level are averaged over about 0.1 eV, so beside a steep edge they take in its tail.", "The rest of the states lies in shells that aren't named, such as most elements' outer s, or in no orbital, as between the atoms. Most metals' empty p shells aren't projected on, so their neighbours' counts and shares take in part of that weight.", "The d shell of La is wide enough to take in part of the neighbours' states, so its weight in the filled states and at the Fermi level can be too high.", "The f shell of La is empty in the free atom, so its count is mixed in from other states, and its weight in the filled states and at the Fermi level depends much on the projection."], "structure": {"cell": {"a": 4.787, "b": 11.734, "c": 6.023, "beta": 110.3}, "sites": [["La", "2a", 0, 0, 0], ["Ni", "2c", 0, 0, 0.5], ["Ni", "8j", 0.1037, 0.3822, 0.2322], ["Ni", "8j", 0.1503, 0.1789, 0.344], ["Si", "2d", 0, 0.5, 0.5], ["Si", "4e", 0.25, 0.25, 0]], "relaxed_in": "r²SCAN", "starting_structure": "a calculated one from the Alexandria database"}, "values": {"filled_shells": {"La 5d": {"electrons_per_atom": 2.6, "centre_eV": -3.29, "lower_mark_eV": -7.6, "upper_mark_eV": -1.0}, "La 4f": {"electrons_per_atom": 0.3, "centre_eV": -2.09, "lower_mark_eV": -4.7, "upper_mark_eV": -0.6}, "Ni 3d": {"electrons_per_atom": 8.9, "centre_eV": -2.03, "lower_mark_eV": -3.8, "upper_mark_eV": -0.7}, "Si 3p": {"electrons_per_atom": 3.1, "centre_eV": -4.87, "lower_mark_eV": -8.6, "upper_mark_eV": -1.8}}, "states_at_the_fermi_level_per_eV_per_atom": 0.61, "mean_states_per_eV_per_atom_in_ranges_from_the_fermi_level": {"−1.5 to 0 eV": 1.6, "−0.3 to 0 eV": 0.67, "0 to 0.3 eV": 0.59, "0 to 1.5 eV": 0.46}, "shares_at_the_fermi_level_percent": {"Ni 3d": 74, "Si 3p": 12, "La 5d": 4, "La 4f": 1, "the rest": 9}, "states_at_the_fermi_level_per_eV_per_atom_of_its_element": {"La 5d": 0.33, "La 4f": 0.045, "Ni 3d": 0.65, "Si 3p": 0.31}}, "ground_state": {"method": "r²SCAN", "program": "our DFT code", "energy_above_hull_meV_per_atom": 102, "magnetic_order": "none"}, "notes_on_the_results": {"notes": ["Within 1.5 eV of the Fermi level the density of states, per eV and atom and averaged over about 0.1 eV, is highest (2.49) at −1.15 eV. Within 1.5 eV of the Fermi level it is lowest (0.32) at +1.40 eV."]}, "run_times": {"this_property": ["Our DFT code, r²SCAN single point with density of states (13 atoms, 567 k-points, 3,072-point k-mesh for the density of states): 2.9 min on 16 vCPUs (Intel Xeon)."]}}